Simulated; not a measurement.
{"material": "amorphous SiO₂/largely crystalline HfO₂ with an oxide layer of 75% Sc and 25% In", "family": "dipole layers between amorphous silica and largely crystalline hafnia", "design": {"dopant": "Sc", "codopant": "In", "share": 25}, "added_cations_1e14_per_cm2": {"In": 1.81, "Sc": 5.44}, "method": "Learned potentials made this structure. NEP89 quenched the two films, and PET-MAD relaxed them, and then, with every mass set to 25 u, melted the middle of the stack at 5000 K, held it at 3200 K for 4.5 ps, cooled it to 1400 K in 9 ps and then to 100 K, and relaxed it. r²SCAN at 500 eV (PAW, Γ point, dipole correction) then relaxed it for up to 12 steps, towards 0.12 eV/Å. Atoms tagged 0 stayed where the potentials put them, and those tagged 2 moved as one body. The undoped stacks' and crystalline oxides' values were calculated beforehand in the DFT code, with the same PAW files. A threshold shift is the vacuum step of a blank, which is the same stack with a layer of HfO₂, less this stack's.", "check_against_measurements": "This method missed its check: for six elements, differences between mean shifts were 0.32 V off, where 0.25 was allowed and predicting no change gives 0.44. That supports a large change's direction, and not its size. The other quantities are unchecked. No measured shift was compared for In. Measured with Sc alone, in other stacks: −0.05 V for a whole film of its oxide, with fixed charge taken out (Adachi et al., ECS Transactions 11(4), 157, 2007).", "limits": "There is no silicon channel, gate metal or fixed charge, and the layer was put at the interface by hand. The potentials have no explicit long-range electrostatics. PET-MAD's energies favour large dipoles more than r²SCAN's do, so it probably exaggerates differences between layers. The slab's free faces can set its gap. The melt's height is fixed by an assumed volume for each oxide, which the added thickness mostly repeats.", "note": "This is one small glass. Its step scatters from glass to glass by 0.6 to 1.2 V, depending on the layer, so only the mean of many is a prediction. A state's shares are as the DFT code divides it among the atoms, and another division would give other shares.", "zero_of_the_shifts": "The blank only adds HfO₂ to HfO₂, which should shift nothing, yet its vacuum step lies 0.26 ± 0.05 V from that of the stack with no layer, for an unknown cause. So the zero of these shifts is unsure by about that much, and those from the blank were mostly more negative than the measured ones. This layer's mean shift is negative from the blank and positive from the stack with no layer, so the calculation doesn't show which way it moves a threshold.", "threshold_shift_of_all_cells_V": {"mean": -0.006, "standard_error": 0.071, "cells": 124, "mean_from_the_stack_with_no_layer": 0.261}, "r2SCAN": {"vacuum_step_hafnia_less_silica_eV": -2.496, "slab_gap_eV": 3.175, "highest_filled_state_shares": {"O": 0.95, "Si": 0.04, "Hf": 0.0, "Sc": 0.0, "In": 0.01}, "lowest_empty_state_shares": {"O": 0.45, "Si": 0.0, "Hf": 0.13, "Sc": 0.05, "In": 0.37}, "threshold_shift_V": 1.406, "largest_force_left_eV_per_angstrom": 0.139, "dopants": {"In": {"effective_coordination_number": 4.38, "oxygen_bond_angstrom": 2.113, "share_of_its_oxygens_on_Si": 0.22, "share_of_its_oxygens_on_Hf": 0.67}, "Sc": {"effective_coordination_number": 4.52, "oxygen_bond_angstrom": 2.05, "share_of_its_oxygens_on_Si": 0.22, "share_of_its_oxygens_on_Hf": 0.78}}, "Si_O_Si_bridges": 45, "oxygens_on_one_Si": 6, "O_O_bonds": 0}, "structure_from_the_learned_potentials": {"cell_angstrom": [10.5, 10.5, 29.0], "elements": "O O O Si O O Si Si O O O O O O Si O O Si Si O O O Si O O Si Si Si Si O O O Si Si O O O O O O O O O Si O Si O O O O O O Si Si Si O Si O Si O Si O O Si O Si Si O O O O O O O Hf Hf O O O Hf O O O Hf O Hf Hf O O O O Hf O Hf O O Hf O Hf O Hf O O Hf O Hf O O O O O O Hf O O O O Hf Hf Hf O O O O O Hf O Hf O O O Hf Hf Hf O O Hf O Hf O O O O O O Sc Sc O O Sc Sc O In O In Sc O O Sc O O O O O", "tags": "01010100010011000111100111110000001010000111001100110011100000001111001121211112211112222111111121111222212212222111221122211112121121122122112111111111111111111111", "positions_angstrom": [[1.491, 1.993, 8.848], [2.028, 7.47, 12.854], [9.067, 2.102, 5.342], [4.923, 9.428, 12.856], [9.126, 8.83, 7.499], [3.665, 5.454, 12.242], [10.117, 4.784, 8.223], [3.852, 3.66, 6.511], [1.049, 8.034, 7.566], [5.404, 8.616, 9.956], [8.272, 7.332, 5.499], [5.706, 0.946, 8.069], [7.126, 2.246, 9.666], [0.443, 10.128, 9.02], [5.2, 6.271, 7.125], [8.322, 10.027, 5.304], [3.523, 3.583, 8.071], [0.654, 0.975, 9.883], [3.866, 3.991, 11.564], [0.007, 3.83, 12.295], [7.798, 7.875, 11.033], [2.605, 4.09, 5.598], [10.39, 8.672, 8.502], [1.651, 0.875, 11.255], [9.577, 6.206, 11.846], [6.832, 3.009, 11.067], [6.766, 9.037, 10.708], [9.549, 4.675, 11.337], [1.323, 4.971, 5.973], [8.034, 4.657, 5.696], [4.728, 7.453, 6.12], [4.507, 6.543, 8.573], [7.152, 0.854, 8.82], [3.943, 8.838, 6.415], [3.119, 7.551, 10.472], [4.949, 4.838, 6.421], [10.096, 4.694, 9.798], [9.481, 3.463, 7.52], [6.614, 1.457, 5.623], [8.233, 0.871, 7.601], [0.058, 4.29, 5.234], [7.475, 10.119, 9.769], [2.61, 1.924, 18.981], [4.104, 7.95, 9.246], [1.112, 4.947, 7.601], [1.286, 8.006, 5.954], [9.803, 1.434, 10.618], [3.78, 1.608, 10.001], [4.82, 10.1, 5.989], [6.773, 6.34, 7.386], [8.014, 4.1, 11.328], [10.104, 7.844, 9.851], [9.26, 3.594, 5.902], [5.319, 1.043, 6.478], [2.854, 2.778, 9.261], [3.83, 10.441, 12.222], [3.229, 1.246, 11.492], [9.29, 6.03, 7.584], [9.034, 8.709, 5.875], [0.013, 8.662, 5.226], [8.076, 6.075, 6.502], [2.578, 8.879, 5.565], [1.52, 6.485, 5.476], [8.101, 0.973, 5.978], [6.371, 9.717, 12.165], [3.305, 7.038, 12.022], [9.407, 7.719, 11.332], [9.948, 8.728, 12.473], [3.565, 8.89, 7.994], [4.25, 2.17, 6.082], [3.684, 9.441, 18.24], [6.789, 1.916, 12.243], [6.848, 5.348, 23.068], [10.027, 3.467, 19.025], [4.136, 5.585, 23.168], [2.245, 8.571, 19.338], [2.95, 3.047, 15.302], [5.397, 2.554, 18.093], [8.882, 5.112, 14.967], [4.253, 1.682, 23.208], [8.16, 0.234, 23.21], [8.603, 2.2, 14.229], [5.405, 3.841, 11.065], [7.93, 9.165, 16.87], [4.097, 7.259, 15.865], [6.918, 7.276, 22.382], [1.354, 3.541, 21.599], [5.215, 7.298, 23.601], [10.434, 3.466, 23.187], [0.817, 1.838, 16.827], [3.915, 0.91, 16.561], [9.563, 6.353, 16.234], [8.498, 5.791, 17.866], [4.113, 9.297, 16.044], [8.218, 1.313, 20.79], [3.497, 2.588, 12.417], [9.511, 9.056, 23.003], [2.112, 4.354, 19.849], [3.616, 5.694, 19.22], [0.011, 7.236, 19.85], [1.452, 3.425, 18.076], [7.977, 8.034, 23.774], [8.263, 6.158, 21.237], [9.126, 5.085, 22.762], [5.644, 1.932, 21.774], [4.279, 1.031, 18.618], [2.667, 2.092, 22.126], [4.847, 5.372, 21.353], [2.338, 9.71, 15.161], [2.282, 4.998, 22.605], [2.931, 10.474, 23.367], [8.436, 8.989, 21.293], [6.338, 3.854, 21.62], [5.292, 6.662, 18.642], [3.235, 9.573, 20.94], [7.518, 3.904, 19.954], [10.21, 6.745, 23.248], [4.126, 8.912, 22.837], [8.416, 2.226, 18.888], [9.525, 8.965, 19.393], [4.584, 3.633, 23.682], [5.444, 10.493, 23.328], [7.971, 3.272, 22.666], [0.703, 7.205, 15.291], [10.492, 5.072, 21.238], [9.179, 5.379, 19.581], [6.002, 2.324, 15.038], [9.338, 1.777, 22.544], [7.596, 8.52, 18.907], [0.159, 0.328, 23.155], [9.747, 8.398, 17.433], [4.706, 3.158, 16.294], [6.78, 0.092, 21.702], [2.082, 1.297, 15.411], [3.31, 4.514, 17.504], [2.83, 7.326, 23.063], [1.64, 0.196, 21.634], [2.828, 7.039, 20.521], [1.246, 6.803, 21.856], [5.751, 8.746, 21.434], [0.468, 0.962, 14.254], [0.342, 1.812, 21.119], [0.788, 8.772, 21.971], [5.785, 0.173, 19.727], [0.833, 9.955, 19.677], [0.897, 8.606, 13.855], [6.905, 0.974, 13.923], [8.322, 2.7, 16.919], [2.737, 3.935, 10.393], [5.682, 8.702, 19.18], [7.626, 3.718, 15.311], [2.469, 6.987, 18.113], [2.294, 6.161, 16.198], [8.143, 10.4, 15.34], [10.046, 1.91, 12.607], [9.445, 1.332, 15.878], [5.908, 4.775, 16.036], [5.894, 8.97, 17.062], [5.963, 6.647, 16.663], [8.839, 0.359, 18.134], [0.677, 5.014, 16.975], [4.562, 7.881, 12.675], [7.729, 7.42, 15.919], [5.203, 9.885, 14.395]]}, "structure_after_r2SCAN": {"cell_angstrom": [10.5, 10.5, 29.0], "elements": "O O O Si O O Si Si O O O O O O Si O O Si Si O O O Si O O Si Si Si Si O O O Si Si O O O O O O O O O Si O Si O O O O O O Si Si Si O Si O Si O Si O O Si O Si Si O O O O O O O Hf Hf O O O Hf O O O Hf O Hf Hf O O O O Hf O Hf O O Hf O Hf O Hf O O Hf O Hf O O O O O O Hf O O O O Hf Hf Hf O O O O O Hf O Hf O O O Hf Hf Hf O O Hf O Hf O O O O O O Sc Sc O O Sc Sc O In O In Sc O O Sc O O O O O", "tags": "01010100010011000111100111110000001010000111001100110011100000001111001121211112211112222111111121111222212212222111221122211112121121122122112111111111111111111111", "positions_angstrom": [[1.491, 1.993, 8.848], [1.923, 7.358, 12.815], [9.067, 2.102, 5.342], [4.814, 9.342, 12.795], [9.126, 8.83, 7.499], [3.618, 5.39, 12.24], [10.117, 4.784, 8.223], [3.852, 3.66, 6.511], [1.049, 8.034, 7.566], [5.327, 8.63, 9.972], [8.272, 7.332, 5.499], [5.706, 0.946, 8.069], [7.131, 2.303, 9.57], [0.456, 10.113, 9.016], [5.2, 6.271, 7.125], [8.322, 10.027, 5.304], [3.523, 3.583, 8.071], [0.636, 0.976, 9.853], [3.842, 3.942, 11.543], [-0.074, 3.799, 12.299], [7.712, 7.821, 10.951], [2.605, 4.09, 5.598], [10.39, 8.672, 8.502], [1.62, 0.857, 11.214], [9.515, 6.207, 11.836], [6.803, 3.019, 10.975], [6.704, 9.021, 10.696], [9.517, 4.678, 11.325], [1.323, 4.971, 5.973], [8.034, 4.657, 5.696], [4.728, 7.453, 6.12], [4.507, 6.543, 8.573], [7.152, 0.854, 8.82], [3.943, 8.838, 6.415], [3.052, 7.492, 10.441], [4.949, 4.838, 6.421], [10.089, 4.698, 9.8], [9.481, 3.463, 7.52], [6.614, 1.457, 5.623], [8.233, 0.871, 7.601], [0.058, 4.29, 5.234], [7.421, 10.145, 9.816], [2.31, 1.928, 18.79], [4.056, 7.931, 9.239], [1.112, 4.947, 7.601], [1.286, 8.006, 5.954], [9.748, 1.433, 10.51], [3.774, 1.59, 9.952], [4.82, 10.1, 5.989], [6.773, 6.34, 7.386], [7.982, 4.088, 11.31], [10.07, 7.822, 9.826], [9.26, 3.594, 5.902], [5.319, 1.043, 6.478], [2.846, 2.768, 9.239], [3.796, 10.368, 12.08], [3.196, 1.206, 11.422], [9.29, 6.03, 7.584], [9.034, 8.709, 5.875], [0.013, 8.662, 5.226], [8.076, 6.075, 6.502], [2.578, 8.879, 5.565], [1.52, 6.485, 5.476], [8.101, 0.973, 5.978], [6.306, 9.634, 12.192], [3.21, 6.954, 11.985], [9.317, 7.696, 11.265], [9.814, 8.752, 12.38], [3.565, 8.89, 7.994], [4.25, 2.17, 6.082], [3.216, 9.379, 18.04], [6.769, 1.846, 12.073], [6.259, 5.247, 22.874], [9.404, 3.348, 18.833], [3.547, 5.484, 22.974], [1.742, 8.503, 19.122], [2.696, 2.987, 15.068], [5.373, 2.225, 17.906], [8.551, 5.112, 14.783], [3.664, 1.581, 23.013], [7.571, 0.132, 23.016], [8.317, 2.198, 14.101], [5.382, 3.846, 11.032], [7.514, 9.139, 16.662], [3.785, 7.167, 15.747], [6.329, 7.174, 22.187], [0.765, 3.44, 21.405], [4.626, 7.197, 23.407], [9.845, 3.364, 22.993], [0.488, 1.758, 16.664], [3.583, 0.882, 16.396], [9.183, 6.331, 16.091], [8.001, 5.688, 17.627], [3.764, 9.171, 15.882], [7.611, 1.257, 20.599], [3.516, 2.519, 12.366], [8.922, 8.954, 22.809], [1.546, 4.288, 19.68], [3.091, 5.61, 19.067], [-0.509, 7.111, 19.683], [0.838, 3.335, 17.973], [7.388, 7.932, 23.58], [7.674, 6.057, 21.043], [8.537, 4.984, 22.568], [5.054, 1.831, 21.58], [3.875, 0.894, 18.421], [2.078, 1.991, 21.932], [4.258, 5.271, 21.159], [2.051, 9.698, 14.94], [1.693, 4.897, 22.411], [2.342, 10.373, 23.173], [7.846, 8.888, 21.098], [5.749, 3.753, 21.426], [4.8, 6.569, 18.523], [2.675, 9.502, 20.743], [6.866, 3.855, 19.743], [9.62, 6.644, 23.053], [3.537, 8.811, 22.643], [7.468, 2.064, 18.569], [9.012, 8.795, 19.247], [3.994, 3.531, 23.488], [4.855, 10.392, 23.134], [7.382, 3.171, 22.472], [0.401, 7.129, 15.193], [9.882, 4.953, 21.035], [8.541, 5.159, 19.378], [5.676, 2.283, 14.829], [8.749, 1.676, 22.35], [7.138, 8.274, 18.676], [-0.43, 0.226, 22.961], [9.319, 8.358, 17.258], [4.397, 3.025, 16.122], [6.191, -0.009, 21.508], [1.763, 1.274, 15.227], [2.927, 4.402, 17.364], [2.24, 7.224, 22.869], [1.051, 0.095, 21.44], [2.262, 6.976, 20.334], [0.657, 6.702, 21.662], [5.162, 8.645, 21.24], [0.15, 0.973, 14.115], [-0.227, 1.702, 20.924], [0.199, 8.67, 21.776], [5.34, 0.033, 19.546], [0.304, 9.858, 19.463], [0.714, 8.492, 13.751], [6.66, 0.916, 13.766], [7.957, 2.652, 16.692], [2.706, 3.904, 10.387], [5.25, 8.556, 19.0], [7.297, 3.71, 15.096], [2.01, 6.907, 17.912], [1.971, 5.982, 16.026], [7.857, 10.353, 15.135], [9.731, 1.924, 12.483], [9.127, 1.303, 15.719], [5.58, 4.661, 15.96], [5.496, 8.989, 16.946], [5.686, 6.513, 16.606], [8.172, 0.265, 17.952], [0.257, 4.912, 16.842], [4.462, 7.801, 12.638], [7.322, 7.369, 15.736], [4.965, 9.818, 14.337]]}, "run_times": ["melt and quench of 2 cells with the learned potential PET-MAD, 64 runs (164 atoms): 2,433 to 5,319 s each on 4 vCPUs (AMD EPYC, Intel Xeon).", "r²SCAN relaxation, 126 runs (164 atoms): 102 to 1,076 s each on 16 vCPUs (AMD EPYC, Intel Xeon).", "HSE06 single point, 4 runs (164 atoms): 652 to 1,494 s each on 16 vCPUs (AMD EPYC, Intel Xeon)."]}